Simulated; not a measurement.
{"film": "amorphous InGaZnO₄ (cooled at 3 K/ps)", "defect": "one added H", "method": "Plane-wave PAW DFT in VASP 6.6.1, with the potentials In_d, Ga_d_GW, Zn, O and H, at 450 eV, in a periodic amorphous cell of about 72 metal atoms, made self-consistent at the one k-point (¼, ¼, ¼). Each run begins with a rough one in PBEsol, which in a charged cell gives a BRMIX warning, as it starts from neutral atoms. Every run is a single point at a structure that r²SCAN relaxed in our DFT code, in a cell that a learned potential had quenched. A defect's structure is a minimum from a search about one site. It needn't be the lowest there, nor its charge the stable one. The cell has one defect for about 100 O, and a uniform background cancels any charge. Its O are matched to the perfect film's by the least movement, which also names any vacant site, and a distance from the defect is from the nearest of that site and its H. r²SCAN and LAK are meta-GGAs, and HSE06 is a screened hybrid. A shift is a core electron's binding energy, as XPS sees it, less its element's mean in the perfect cell. An initial-state shift has no hole, and is that of the depth of r²SCAN's 1s level, for the metals too. A shift with the hole comes from the cost in total energy of taking an electron from one atom's O 1s, In 3d, Ga 2p or Zn 2p shell and out of the cell, while the valence electrons relax, without spin, and the atoms and the other core electrons are held. That cost less the 1s level's depth is set against its mean over eight O, or two atoms of that metal, drawn at random from the perfect cell, and the difference is added to the initial-state shift. A defect's cell is aligned with the perfect one on the levels of the half of the atoms that lie furthest from the defect. The atoms described are any hydroxyl's O, the nearest metal to any H on metal and, where electrons are trapped, the nearby metal or pair of metals whose spheres gain most s electrons in r²SCAN. Beside an H, those must also match the metals that hold the electrons in our DFT code. If that leaves no O or no metal, the most changed one is added, which is that within 4 Å whose 1s level the defect moves most, up or down. In, Ga and Zn count as bonded to O within 2.65, 2.35 and 2.5 Å, and to H within 2.45, 2.2 and 2.25, and H to O within 1.3.", "film's_making": "The film is modelled by 8 cubic, periodic and stoichiometric cells of 168 atoms, with no surface and no hydrogen of their own. A learned potential cooled each from a melt, at 3 K/ps from 1,900 to 700 K, at no pressure. r²SCAN relaxed the cells to zero pressure, though a cube keeps a shear stress of about 1 GPa, and aged them: it put a vacancy (neutral, and +2) or a proton at each O, or a hydride beside each metal atom, relaxed, undid that and relaxed again, and kept any form that was over 0.04 eV lower with no O–O or metal–metal bond. A wider search can still find lower ones. A sputtered or ALD film isn't made so, and its structure may differ.", "known_errors": "An initial-state shift can have the wrong sign beside a defect: in our first 450 or so defects, r²SCAN's hole added 0.4 to 1.0 eV at a hydroxyl, and took 0.3 to 1.0 eV from a metal with trapped electrons, 0.2 ± 0.1 from a hydride's metal and 0.1 ± 0.2 from an O beside a vacancy. Beside a charged defect that was alone, with no free carriers, the shifts would be roughly 0.2 eV higher for each positive charge and lower for each negative one, which can be 100% of them, and that isn't added. The few drawn atoms leave the zero of the shifts with a hole unsure by about 0.04 eV, or 8% of a shift of 0.5 eV. In five defects' cells, a cutoff of 600 eV or four k-points moved r²SCAN's shifts by at most 0.01 eV, or 2% of their mean size. Between gases, such shifts were within about 5% of those of PySCF with all electrons, though each metal had only two or three gases. No larger cell was tried, and no second code has repeated a film.", "lab_check": "Against hydroxyls' measured O 1s shifts in eight crystalline hydroxides and oxyhydroxides, r²SCAN's were 14% (0.16 eV) off on average, mostly too small, which passes our bar of 25%. LAK's and HSE06's were 12% off. In amorphous InGaZnO₄, ZnGa₂O₄ and ZnAl₂O₄, seven separations of O 1s from a metal's line, less the same in that metal's own oxide, were 92% (0.23 eV) off in r²SCAN, which misses that bar, though the sources themselves scatter by 0.1 to 0.3 eV. The shifts of metal–metal bonds in GaSe and InSe had the right sign and were 33% too small, but are too few for a test. No shift at a vacancy or a hydride was checked.", "series": "XPS shifts: added H atoms in amorphous InGaZnO₄ (cooled at 3 K/ps)", "cell": {"name": "cell 8, site 166", "atoms_with_no_defect": "In24 Ga24 Zn24 O96", "side_Å": 12.8, "film's_density_g/cm³": 5.88}, "charge": "−1", "hydrogen_is": "H on metal", "atoms_within_4_Å_of_the_defect_or_described_below,_by_their_numbers_in_this_cell,_xyz_in_Å": "H 168: 0.00 0.00 0.00; In 8: 1.59 0.81 -0.66; Zn 54: -0.58 -1.37 1.21; Zn 60: -2.39 -0.02 -0.69; O 157: -1.27 -1.80 -1.50; O 139: 1.35 -2.03 1.36; O 121: -2.50 -0.71 1.24; O 111: -0.80 1.41 2.41; O 167: 1.09 2.69 0.22; O 166: 2.14 -0.70 -2.07; O 72: 0.65 1.96 -2.39; O 134: -2.53 1.96 0.00; O 88: 3.07 0.40 0.85; In 3: -0.89 2.90 1.06; In 12: 0.74 -2.12 -2.39; Ga 27: 3.00 -1.37 1.38; O 122: -1.08 -3.35 0.98; O 138: -2.54 0.32 -2.68; O 105: -0.56 -1.96 3.27; Ga 46: -1.49 -3.60 -0.83", "about_this_form": ["This form came from a search for H on metal, which usually isn't the lowest at this charge: in r²SCAN a hydroxyl beside a metal–metal bond is often lower.", "The film doesn't go back once this defect is undone, so its changes include a lasting rearrangement."], "atoms": [{"line": "O 1s of atom 122", "is": "the most changed O within 4 Å", "neighbours_(and_how_many_O_each_metal_has)": "Ga at 1.87 Å (5 O), Zn at 2.05 Å (4 O), In at 2.14 Å (6 O), Zn at 2.17 Å (5 O)", "from_the_defect_Å": 3.65, "in_the_perfect_film": "Ga at 1.84 Å (4 O), Zn at 2.10 Å (5 O), Zn at 2.10 Å (5 O), In at 2.20 Å (6 O)", "moved_from_there_Å": 0.1, "initial-state_shift_in_r²SCAN_eV": -0.88, "of_which_the_change_from_the_perfect_film_eV": -0.46, "shift_with_the_hole_eV": {"r²SCAN": -0.82, "LAK": -0.85, "HSE06": -0.85}}, {"line": "In 3d of atom 8", "is": "the nearest metal to an H on metal", "neighbours": "O at 2.13, 2.14, 2.15, 2.27 and 2.28 Å; H at 1.90 Å; nearest metal Ga at 3.12 Å", "from_the_defect_Å": 1.9, "in_the_perfect_film": "O at 2.14, 2.15, 2.15, 2.18, 2.25 and 2.29 Å; nearest metal Ga at 3.10 Å", "moved_from_there_Å": 0.1, "initial-state_shift_in_r²SCAN_eV": -0.18, "of_which_the_change_from_the_perfect_film_eV": 0.26, "shift_with_the_hole_eV": {"r²SCAN": -0.35, "LAK": -0.38, "HSE06": -0.37}}], "other_atoms_within_4_Å": {"columns": "the atom (and its neighbours), its distance from the defect in Å, its initial-state shift in r²SCAN, and the change in that from the perfect film, in eV", "rows": ["Zn 54 (4 O and 1 H, was 5 O) 1.92 0.18 0.40", "Zn 60 (5 O, was 6 O) 2.48 0.38 0.52", "O 157 (In2GaZn, was In2Zn2) 2.67 -0.21 -0.02", "O 139 (InGaZn) 2.79 -0.49 0.07", "O 121 (In2Zn2) 2.88 0.06 0.12", "O 111 (In2Ga) 2.90 0.27 -0.03", "O 167 (In3Zn) 2.91 0.00 -0.06", "O 166 (In3) 3.06 -0.36 0.29", "O 72 (In2GaZn) 3.16 0.21 -0.01", "O 134 (In2GaZn) 3.20 0.16 0.10", "O 88 (InGa2) 3.21 -0.56 0.01", "In 3 (5 O) 3.21 0.06 0.03", "In 12 (6 O) 3.28 0.09 -0.05", "Ga 27 (4 O) 3.58 -0.35 0.05", "O 138 (In2GaZn) 3.71 0.10 0.10", "O 105 (InZn3) 3.86 -0.09 -0.04", "Ga 46 (5 O, was 4 O) 3.99 -0.40 -0.26"]}, "initial-state_shifts_in_r²SCAN_of_the_cell's_96_O": {"mean_change_from_the_perfect_film_of_the_12_within_4_Å_eV": 0.01, "greatest_eV": {"here": 0.74, "at_the_same_sites_in_the_perfect_film": 0.76}, "number_over_+0.8_eV": {"here": 0, "at_the_same_sites_in_the_perfect_film": 0}}, "rough_addition_to_the_shifts_beside_the_defect_if_it_were_alone,_with_no_background_or_free_carriers,_as_a_point_charge_in_the_film's_calculated_static_permittivity_eV": -0.2, "mean_seconds_for_one_hole_on_16_vCPUs,_with_the_last_two_starting_from_r²SCAN's_orbitals": {"the start in PBEsol": 294, "r²SCAN": 586, "LAK": 640, "HSE06": 3790}, "run_times": ["r²SCAN ground state, with core levels and field gradients, in VASP, 2 runs (168 to 169 atoms): 695 to 799 s each on 16 vCPUs (AMD EPYC).", "single points with a core hole in r²SCAN, then LAK, then HSE06, in VASP, 2 runs (169 atoms): 4,071 to 6,553 s each on 16 vCPUs (AMD EPYC, Intel Xeon).", "LAK ground state, with core levels and field gradients, in VASP (169 atoms): 1,024 s on 16 vCPUs (AMD EPYC).", "HSE06 ground state, with core levels and field gradients, in VASP (169 atoms): 4,276 s on 16 vCPUs (Intel Xeon)."]}